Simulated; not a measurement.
{"material": "perovskite SrTiO₃, as a (001) film clamped to the lattice of BaSnO₃", "wanted": "its permittivity, soft modes and gap, as a capacitor's dielectric", "series": ["perovskite SrTiO₃, as a (001) film clamped to the lattice of an electrode: the electrode changes", "perovskite SrTiO₃, as a (hkl) film clamped to the lattice of BaSnO₃: the film's plane changes"], "method": "Plane-wave PAW DFT in VASP 6.6.1 (a patched build, r10), at 0 K and without spin, in a neutral periodic cell, Sr₄Ti₄O₁₂. It has a cutoff of 600 eV, mostly the GW potentials, a correction for Pulay stress, and 16 k-points, moved a quarter of a step off Γ. The learned potential PET-MAD searched for distortions from 34 shaken starts, in 2 orientations, and PBEsol relaxed its lowest minimum. Each functional relaxed the atoms and the lattice itself, and went on downhill wherever a vibration at Γ was unstable, alone or with a strain, whose stiffness was taken from the learned potential. So only distortions with this cell's period were tried. The film is a bulk cell with no surfaces, which can stretch and shear out of its plane. Its strain is counted from the stress-free cell's lattice in the same functional, made cubic at its own volume, and is positive in tension. The electrode gives only its lattice, which is relaxed in that functional without spin. The misfit is between the two crystals' lattices, each averaged to its ideal phase's symmetry. Force constants are by central differences: along all 57 directions in PBEsol, and along the soft and polar ones (12 in r²SCAN+rVV10 and 12 in the LDA) in the others, with PBEsol's between the rest. Optical permittivities and Born charges are by perturbation theory, which VASP doesn't have for meta-GGAs. So each permittivity that is labelled r²SCAN+rVV10 has that functional's structure and forces, but PBEsol's optical part and Born charges on that structure. For fields of 1 MV/cm, the atoms are relaxed at fixed strain under the field's forces on their zero-field Born charges, with the symmetry that the field leaves. Gaps are on a finer mesh through Γ. A hybrid's is for the r²SCAN+rVV10 structure, as PBEsol's gap there plus the hybrid's change from it on a coarse mesh. The dielectric-dependent hybrid is PBE0 with its share of exact exchange set to 1 over PBEsol's mean optical permittivity there.", "definitions": "Permittivities are relative and at fixed strain, for one domain with classical ions at 0 K, and have no part from moving walls, hopping defects or carriers. a, b and c are the conventional axes of the ideal perovskite structure, as this cell deforms them. Where it shears them, values along a, b and c are along the three perpendicular directions that lie nearest to them. A mean is a third of the trace. A numerical range is for every force constant being 0.1 eV/Å² stiffer or softer, and a permittivity is given as over a value where a direction that carries a dipole is too flat to resolve. The permittivity between two fields is the change in electric displacement over the change in field, each applied to the relaxed cell. An axis's soft mode is the lowest transverse vibration that gives at least a tenth of the ions' permittivity along it, or else the one that gives most. Where several give about a tenth, a slight change in the forces can change which that is. Even with no strain, a film's plane can split equal vibrations, and so their share. A negative frequency is an imaginary one. A polar distortion is one that allows a polarisation which the ions on their ideal sites wouldn't, and may be only a dopant's off-centring. Shifts are from the nearest ideal sites, less the anions' mean shift. Their polarisation has no part from the electrons, and includes that of the atoms that move around a dopant or vacancy, which isn't ferroelectricity. Space groups hold within 0.012 Å, and coordinations are Hoppe's effective ones. A cell's framework is the bonds of the cations on Ti's sites, up to 1.3 times each one's mean length. The cell counts as its phase while it keeps most of the ideal framework's bonds, gains few others, and keeps roughly its shape, so it may be tilted, distorted, or rebuilt around a dopant.", "known_errors": ["Against measurements, where the first method is judged by marks that were set beforehand. In these checks alone, a cell with any polar distortion counts as having a 1/ε of 0, since none of the measured crystals is ferroelectric.", "1/ε of titanates and KTaO₃ at room temperature, in r²SCAN+rVV10, PBEsol and the LDA: 5 values are off by a mean 46%, 61% and 32%, or with signs −43%, −61% and −12% (mark 20%). That misses. Scored again afterwards, with each polar cell's own permittivity: 5 values are off by a mean 36%, 42% and 32%, or with signs −33%, −41% and −12%.", "1/ε of rutile, titanates and BaZrO₃ under 50 K, in r²SCAN+rVV10, PBEsol and the LDA: 6 values are off by a mean 32%, 49% and 31%, or with signs −27%, −49% and −2.7% (mark 20%). That misses.", "1/ε between undoped oxides or their axes, in r²SCAN+rVV10, PBEsol and the LDA: 20 changes are off by 23%, 24% and 26% of their mean size (mark 50%); the sign is right in 20, 20 and 20 of 20 (mark 80%). That passes. Scored again afterwards, with each polar cell's own permittivity: 20 changes are off by 24%, 26% and 26% of their mean size; the sign is right in 20, 19 and 20 of 20.", "Whether a crystal, alloy or strained film is ferroelectric when cold, in r²SCAN+rVV10, PBEsol and the LDA: it's right in 17, 15 and 17 of 19 (mark 80%). That passes.", "Anatase's soft mode under strain, with no measurement on strained rutile, in r²SCAN+rVV10, PBEsol and the LDA: 3 changes are off by 113%, 121% and 62% of their mean size (mark 50%); the sign is right in 3, 3 and 3 of 3 (mark 100%). That misses.", "SrTiO₃'s permittivity between ±1 MV/cm at room temperature, from a fit that is probably extrapolated, and which of two directions in rutile a field lowers more, in r²SCAN+rVV10, PBEsol and the LDA: 1 value is off by 39%, 54% and 17%, or with signs 39%, 54% and 17% (mark 30%); the sign is right in 1, 1 and 1 of 1 (mark 100%). That misses.", "Undoped oxides' soft modes at room temperature, in r²SCAN+rVV10, PBEsol and the LDA: 11 values are off by a mean 17%, 27% and 15%, or with signs −14%, −27% and −9% (mark 15%). That misses.", "Lattice constants from rutile to RuO₂, IrO₂ and SnO₂, in r²SCAN+rVV10, PBEsol and the LDA: 6 changes are off by 10%, 17% and 16% of their mean size (mark 20%); the sign is right in 6, 6 and 6 of 6 (mark 100%). That passes.", "Undoped oxides' lattice constants at room temperature, in r²SCAN+rVV10, PBEsol and the LDA: 12 values are off by a mean 0.2%, 0.3% and 1.2%, or with signs −0.2%, −0.3% and −1.2% (mark 0.5%). That passes.", "Undoped oxides' optical permittivity, which for the first method is PBEsol's on its structure, in r²SCAN+rVV10, PBEsol and the LDA: 7 values are off by a mean 15%, 16% and 15%, or with signs 15%, 16% and 15% (mark 10%). That misses.", "Undoped oxides' gaps, mostly optical ones, in HSE06, the dielectric-dependent hybrid, r²SCAN+rVV10, PBEsol and the LDA: 18 values are off by a mean 8%, 6%, 29%, 42% and 40%, or with signs −2.6%, 3.0%, −29%, −42% and −40% (mark 10%); 11 changes are off by 38%, 20%, 38%, 48% and 43% of their mean size (mark 50%); the sign is right in 10, 11, 10, 9 and 10 of 11 (mark 80%). That passes.", "Undoped SrTiO₃ is slightly ferroelectric here in r²SCAN+rVV10 and PBEsol, but not in the LDA, so a change that undoes this can raise its permittivity. The real crystal isn't polar even when cold, because of its ions' quantum motion, which is left out here.", "A ferroelectric cell's permittivity is that of one frozen domain. So a dopant or strain that makes it more polar can lower it here, and yet raise it at room temperature, by bringing the Curie point nearer. No such permittivity has a check against measurements.", "A finer k-mesh moved a soft mode's force constant by up to 0.1 eV/Å² in rutile, anatase and SrTiO₃, which is about 3% of a permittivity of 100, and 30% of one of 1,000. Equivalent axes can differ by as much. Four cases were repeated whole on finer meshes, which moved their gaps by under 1%.", "In the first 63 repeats in Quantum ESPRESSO, with other potentials, PBEsol's 1/ε differed by a median 3%. Soft crystals differed more: KTaO₃'s permittivity was about 330 here and 2,500 there, and BaO's 109 and 75.", "The learned potential slightly favours polar forms. Of the first 135 cells that were searched again from another seed, two ended lower, by 1 and 4 meV per formula unit. "], "doubts": ["Some of these results are doubtful; see the notes after them."], "static_permittivity_normal_to_the_film": {"r²SCAN+rVV10": 35.3, "PBEsol": 38.8, "LDA": 34.9}, "static_permittivity_along_a_b_c": {"r²SCAN+rVV10": [27.9, 27.9, 35.3], "PBEsol": [29.5, 29.5, 38.8], "LDA": [29.1, 29.1, 34.9]}, "mean_static_permittivity": {"r²SCAN+rVV10": 30.4, "PBEsol": 32.6, "LDA": 31.0}, "principal_static_permittivities": {"r²SCAN+rVV10": [18.7, 35.3, 37.0], "PBEsol": [19.2, 38.8, 39.9], "LDA": [19.7, 34.9, 38.6]}, "optical_permittivity_along_a_b_c": {"PBEsol on the r²SCAN+rVV10 structure": [5.0, 5.0, 5.52], "PBEsol": [4.98, 4.98, 5.45], "LDA": [5.07, 5.07, 5.54]}, "normal to the film": {"static_permittivity's_numerical_range": {"r²SCAN+rVV10": [34.4, 36.7], "PBEsol": [36.6, 44.0], "LDA": [33.6, 37.0]}, "permittivity_between_fields_of_±1_MV_per_cm": {"r²SCAN+rVV10": 35.2, "PBEsol": 38.5, "LDA": 34.9}, "polarisation_gained_in_each_field_uC_per_cm2": {"r²SCAN+rVV10": [3.03, 3.03], "PBEsol": [3.32, 3.32], "LDA": [3.0, 3.0]}, "energy_stored_in_each_field_J_per_cm3": {"r²SCAN+rVV10": [1.5, 1.5], "PBEsol": [1.65, 1.65], "LDA": [1.5, 1.5]}}, "soft_mode_along_a_b_c_per_cm": {"r²SCAN+rVV10": [92, 92, 146], "PBEsol": [83, 83, 58], "LDA": [89, 89, 72]}, "its_share_of_the_ions'_permittivity": {"r²SCAN+rVV10": [0.23, 0.23, 0.23], "PBEsol": [0.27, 0.27, 0.19], "LDA": [0.25, 0.25, 0.18]}, "the_cell's_lowest_and_highest_optical_vibration_per_cm": {"PBEsol": [58, 795]}, "gap_eV": {"r²SCAN+rVV10": 3.2, "PBEsol": 2.85, "LDA": 2.8, "HSE06": 4.37, "dielectric-dependent hybrid": 4.59}, "dielectric-dependent_hybrid's_share_of_exact_exchange": 0.193, "space_group": {"r²SCAN+rVV10": "Ima2, with a polar distortion", "PBEsol": "Ima2, with a polar distortion", "LDA": "Ima2, with a polar distortion"}, "a_b_c_A": {"r²SCAN+rVV10": [4.121, 4.121, 3.744], "PBEsol": [4.122, 4.122, 3.731], "LDA": [4.085, 4.085, 3.692]}, "angles_deg": {"r²SCAN+rVV10": [90.0, 90.0, 90.0], "PBEsol": [90.0, 90.0, 90.0], "LDA": [90.0, 90.0, 90.0]}, "volume_per_formula_unit_A3": {"r²SCAN+rVV10": 63.59, "PBEsol": 63.39, "LDA": 61.6}, "mean_polar_shift_of_Ti_along_a_b_c_A": {"r²SCAN+rVV10": [-0.21, 0.21, 0.0], "PBEsol": [-0.218, 0.218, 0.0], "LDA": [-0.207, 0.207, 0.0]}, "polarisation_of_the_ions'_shifts_by_formal_charges_uC_per_cm2": {"r²SCAN+rVV10": 43.1, "PBEsol": 45.8, "LDA": 44.7}, "mean_angle_at_the_anions_that_join_octahedra_deg": {"r²SCAN+rVV10": 163.8, "PBEsol": 162.7, "LDA": 162.6}, "as_a_film": {"normal_along_a_b_c": [0.0, 0.0, 1.0], "electrode's_a_A": {"r²SCAN+rVV10": [4.121], "PBEsol": [4.122], "LDA": [4.085]}, "strain_of_a_that_sets_the_plane_percent": {"r²SCAN+rVV10": [5.74], "PBEsol": [5.89], "LDA": [6.0]}, "mean_stress_in_the_plane_GPa": {"r²SCAN+rVV10": 8.5, "PBEsol": 8.0, "LDA": 9.8}, "energy_over_the_stress-free_cell_meV_per_formula_unit": {"r²SCAN+rVV10": 224.4, "PBEsol": 211.2, "LDA": 263.8}}, "what_explains_them_in_r²SCAN+rVV10": {"by_element": {"Sr": {"mean_bond_A": 2.749, "shortest_bond_A": 2.6, "coordination": 10.2, "largest_shift_A": 0.26, "mean_PBEsol_born_charge_along_a_b_c_e": [2.64, 2.64, 2.43]}, "Ti": {"mean_bond_A": 1.894, "shortest_bond_A": 1.837, "coordination": 4.4, "largest_shift_A": 0.3, "mean_PBEsol_born_charge_along_a_b_c_e": [5.03, 5.03, 6.49]}, "O": {"largest_shift_A": 0.24, "mean_PBEsol_born_charge_along_a_b_c_e": [-2.56, -2.56, -2.97]}}, "framework's_bonds": {"ideal": 24, "lost": 0, "new": 0}, "valence_edge": {"over_the_mean_potential_at_the_oxygen_cores_eV": 122.08, "elements'_shares": {"O": 0.97}}, "conduction_edge": {"over_the_mean_potential_at_the_oxygen_cores_eV": 125.27, "elements'_shares": {"Ti": 0.89, "O": 0.09}}}, "changes": {"from": "perovskite SrTiO₃, as a (001) film at 0% biaxial strain", "1000 over the static permittivity normal to the film": {"r²SCAN+rVV10": 26.7, "PBEsol": 22.2, "LDA": 27.0, "methods_agree_on_the_sign": "yes"}, "1000 over the mean static permittivity": {"r²SCAN+rVV10": 30.8, "PBEsol": 26.6, "LDA": 31.7, "methods_agree_on_the_sign": "yes"}, "the permittivity between fields of ±1 MV/cm normal to the film": {"r²SCAN+rVV10": -211.8, "PBEsol": -219.5, "LDA": -212.1, "methods_agree_on_the_sign": "yes"}, "the gap, in eV": {"r²SCAN+rVV10": 0.8, "PBEsol": 0.73, "LDA": 0.84, "HSE06": 0.86, "dielectric-dependent hybrid": 1.15, "methods_agree_on_the_sign": "yes"}}, "r²SCAN+rVV10_structure": {"cell_A": [[4.121, 0.0, 3.744], [-4.121, 0.0, 3.744], [0.0, -8.242, 0.0]], "fractional_positions": {"Sr": "0.9902 0.0098 0.4840; 0.9840 0.0160 0.9902; 0.4840 0.5160 0.4902; 0.4902 0.5098 0.9840", "Ti": "0.9841 0.5159 0.7341; 0.9841 0.5159 0.2341; 0.4841 0.0159 0.7341; 0.4841 0.0159 0.2341", "O": "0.9817 0.4789 0.5126; 0.0211 0.5183 0.0126; 0.2429 0.2177 0.7515; 0.5211 0.0183 0.5126; 0.2823 0.2571 0.2515; 0.4817 0.9789 0.0126; 0.2848 0.7152 0.7446; 0.2446 0.7554 0.2847; 0.7446 0.2554 0.7847; 0.7823 0.7571 0.7515; 0.7848 0.2152 0.2446; 0.7429 0.7177 0.2515"}}, "notes_on_the_results": {"doubts": ["In r²SCAN+rVV10, PBEsol and the LDA the cell is polar, so its permittivity may be a frozen ferroelectric's, and far from that at room temperature."]}, "run_times": ["a search with the learned potential PET-MAD, 3 runs (20 atoms): 66 to 157 s each on 16 vCPUs (AMD EPYC).", "PBEsol relaxation in VASP, 5 runs (20 atoms): 125 to 666 s each on 16 vCPUs (AMD EPYC).", "PBEsol forces on displaced atoms in VASP, 5 runs (20 atoms): 526 to 1,289 s each on 16 vCPUs (AMD EPYC, Intel Xeon).", "r²SCAN+rVV10 relaxation in VASP, 4 runs (20 atoms): 293 to 2,028 s each on 16 vCPUs (AMD EPYC, Intel Xeon).", "PBEsol permittivity and Born charges by perturbation theory in VASP, 3 runs (20 atoms): 686 to 1,308 s each on 16 vCPUs (AMD EPYC, Intel Xeon).", "r²SCAN+rVV10 forces on displaced atoms in VASP, 6 runs (20 atoms): 593 to 1,360 s each on 16 vCPUs (AMD EPYC).", "r²SCAN+rVV10 relaxation under constant forces in VASP (20 atoms): 686 s on 16 vCPUs (AMD EPYC).", "r²SCAN+rVV10 levels on a fine mesh in VASP (20 atoms): 338 s on 16 vCPUs (AMD EPYC).", "PBEsol relaxation under constant forces in VASP (20 atoms): 277 s on 16 vCPUs (AMD EPYC).", "PBEsol levels on a fine mesh in VASP, 3 runs (20 atoms): 176 to 203 s each on 16 vCPUs (AMD EPYC).", "LDA relaxation in VASP, 3 runs (20 atoms): 205 to 1,144 s each on 16 vCPUs (AMD EPYC).", "LDA forces on displaced atoms in VASP, 3 runs (20 atoms): 135 to 510 s each on 16 vCPUs (AMD EPYC).", "LDA permittivity and Born charges by perturbation theory in VASP (20 atoms): 719 s on 16 vCPUs (AMD EPYC).", "LDA relaxation under constant forces in VASP (20 atoms): 96 s on 16 vCPUs (Intel Xeon).", "LDA levels on a fine mesh in VASP (20 atoms): 262 s on 16 vCPUs (AMD EPYC).", "HSE06 single point in VASP, 2 runs (20 atoms): 345 to 371 s each on 32 vCPUs (AMD EPYC, Intel Xeon).", "dielectric-dependent hybrid single point in VASP (20 atoms): 304 s on 32 vCPUs (Intel Xeon)."]}